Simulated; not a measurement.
{"formula": "HoAl3", "space_group": "Pm-3m", "property": "Seebeck coefficient against doping and temperature", "of": {"carriers": "electrons"}, "method": {"name": "Boltzmann equation at a constant relaxation time, on r²SCAN's bands with spin–orbit coupling", "program": "VASP 6.6.1 and BoltzTraP2 26.3.1", "known_error": "In our tests on six undoped semimetals at 300 K, it had the wrong sign in four, and missed the measured coefficients by 9 to 177 μV/K. In later tests with our DFT code on ScAs and WSi₂, whose bands overlap by over 1 eV, it had the right signs, and missed their small coefficients by up to 7 μV/K. Our only test on a doped crystal whose bands overlap by over 0.1 eV in r²SCAN was Cu₃SbSe₄, which is really a semiconductor, and there it missed measured coefficients by up to 340 μV/K."}, "notes": ["The bands are VASP's, with its own PAW files, since our DFT code can't give spin–orbit coupling with the PAW files that we made to hold 4f in the core. So their gap without the coupling can differ from the ground state's.", "Each mass is that of one parabolic band with as many electrons and the same conductivity or Seebeck coefficient. Those are of the electrons alone, and count the undoped crystal's own among them. The Seebeck mass is null where no such band was found.", "While one sign of carrier conducts, the coefficient depends on how the relaxation time changes with energy, and not on its length. The second set of values has scattering in proportion to the density of states, which in doped crystals missed measurements by more, nearly always falling short, and sometimes had the wrong sign. Among undoped semimetals it had the measured sign in CoSi, NbP, NbAs, TaAs and ScAs, but on r²SCAN's bands not in Fe₂VAl.", "Doping only moves the Fermi level in the static crystal's bands, which is crude at 10²¹ per cm³. Phonon drag and polarons are left out, and whether the crystal can be so doped or so heated isn't calculated.", "The remaining notes are on the crystal's structure and ground state.", "A real form can lie above another if it is made at high pressure or temperature. DFT can also misrank two forms, as r²SCAN puts rutile above anatase, and hcp Co above bcc.", "Ho is calculated as trivalent, with its 4f electrons held in the core, so their moment and levels are left out. Its PAW file is pslibrary's, regenerated with an added f projector that was set by agreement with VASP."], "caution": "Some of these results are doubtful; see the notes after them.", "values": {"net_doping_per_cm3": [1e+18, 1e+19, 1e+20, 1e+21], "seebeck_coefficient_microvolt_per_K": {"300 K": [0, 0, 0, 0], "600 K": [0, 0, 0, 0], "900 K": [-1, -1, -1, -1]}, "seebeck_coefficient_with_scattering_by_density_of_states_microvolt_per_K": {"300 K": [2, 2, 3, 4], "600 K": [1, 1, 2, 3], "900 K": [0, 0, 0, 2]}, "conductivity_over_relaxation_time_1e18_per_ohm_m_s": {"300 K": [740, 740, 740, 740], "600 K": [740, 740, 740, 740], "900 K": [740, 740, 740, 740]}, "undoped_seebeck_coefficient_microvolt_per_K": {"300 K": 0, "600 K": 0, "900 K": -1}, "undoped_seebeck_coefficient_with_scattering_by_density_of_states_microvolt_per_K": {"300 K": 2, "600 K": 1, "900 K": 0}, "undoped_conductivity_over_relaxation_time_1e18_per_ohm_m_s": {"300 K": 740, "600 K": 740, "900 K": 740}, "undoped_carriers_of_each_sign_per_cm3": {"300 K": 5.5e+21, "600 K": 5.6e+21, "900 K": 5.6e+21}, "fermi_level_above_the_conduction_band_bottom_eV": {"300 K": [2.32, 2.32, 2.32, 2.39], "600 K": [2.32, 2.32, 2.32, 2.39], "900 K": [2.32, 2.32, 2.32, 2.38]}, "conductivity_mass_in_electron_masses": {"300 K": [0.45, 0.45, 0.45, 0.45], "600 K": [0.45, 0.45, 0.45, 0.45], "900 K": [0.44, 0.44, 0.44, 0.44]}, "seebeck_mass_in_electron_masses": {"300 K": [null, null, null, 0.51], "600 K": [0.46, 0.46, 0.47, 0.62], "900 K": [0.55, 0.55, 0.56, 0.7]}, "highest_power_factor_over_relaxation_time_1e10_W_per_m_K2_s": {"600 K": 0.0044, "900 K": 0.11}, "doping_at_that_power_factor_per_cm3": {"600 K": 1e+21, "900 K": 1e+21}, "seebeck_coefficient_at_that_power_factor_microvolt_per_K": {"600 K": 0, "900 K": -1}, "overlap_of_these_bands_eV": 3.18}, "structure": {"cell": {"a": 4.219}, "sites": [["Ho", "1a", 0, 0, 0], ["Al", "3c", 0, 0.5, 0.5]], "relaxed_in": "r²SCAN", "starting_structure": "a calculated one from the Materials Project"}, "ground_state": {"method": "r²SCAN", "program": "our DFT code", "energy_above_hull_meV_per_atom": 7, "magnetic_order_without_4f_moments": "none"}, "notes_on_the_results": {"notes": ["The undoped crystal's own electrons and holes change the coefficient by 10 μV/K or more up to 10²¹ per cm³ at 300 K, up to 10²¹ at 600 K and up to 10²¹ at 900 K, and the second set's often at heavier doping and lower temperature too. Those values hang on the overlap, and on giving electrons and holes the same relaxation time. r²SCAN can close a real gap. In our DFT code and without spin–orbit coupling, HSE06 gives these bands no gap.", "The bands have an overlap of 3.18 eV, against an overlap of 3.38 eV without spin–orbit coupling. A narrow gap or an overlap can change much with the method, and these results with it. The 4f electrons of Ho are held in the core. That leaves out their moments, which would scatter the carriers, and their levels, which may lie in the gap and trap them.", "Within 0.3 eV of their bottom, the conduction bands have minima at R (one valley). Valleys with a barrier of under 15 meV between them count as one.", "BoltzTraP2 interpolated the bands from 652 k-points that symmetry leaves distinct, and misses further points in and around the overlap by about 7 meV.", "If the real crystal has a gap, even HSE06 may leave it too narrow or closed, since the structure was relaxed without one, which can move the bonds that set it.", "The undoped values hang on the overlap, and the coefficient above all on the assumption that electrons and holes have the same relaxation time.", "The highest power factor is sought among the dopings of 10¹⁷ to 10²¹ per cm³ that give the coefficient the carriers' own sign, and leave the Fermi level within 0.5 eV of the overlap. At 600 and 900 K it is still rising at one of those limits. At 300 K there is no such doping. At 600 and 900 K its coefficient is under 100 μV/K in size, so the carriers' own conduction of heat would leave a poor thermoelectric.", "The remaining notes are on the crystal's structure and ground state.", "The crystal lies 7 meV per atom above another structure of this formula, one from the Materials Project in space group R-3m."]}, "run_times": {"this_property": ["VASP, r²SCAN single point, 2 runs (4 atoms): 13 s (54 k-points, light settings) and 44 s (1,458 k-points) on 4 vCPUs (AMD EPYC).", "VASP, r²SCAN single point with band energies (4 atoms, 686 k-points, bands at 78 k-points): 99 s on 4 vCPUs (AMD EPYC).", "VASP, r²SCAN+SOC single point with band energies, 4 runs (4 atoms, 686 k-points): from 5.9 min (bands at 28 k-points) to 21 min (bands at 254 k-points) on 4 vCPUs, summing to 59 min.", "BoltzTraP2, band interpolation and Boltzmann transport (4 atoms, 9 bands, 652 irreducible k-points): 24 s on 4 vCPUs (AMD EPYC).", "BoltzTraP2, band interpolation and search for valleys (4 atoms, 9 bands, 652 irreducible k-points): 19 s on 4 vCPUs (AMD EPYC).", "Together these used 4.2 vCPU-hours."]}}